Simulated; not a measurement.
{"formula": "GaV4S8", "space_group": "F-43m", "property": "phonon spectrum", "method": {"name": "harmonic phonons by finite displacements in r²SCAN", "program": "The DFT code for the forces and phonopy 4.13 for the interpolation, with our own scripts for the force constants and sums", "known_error": "In our tests on crystals that r²SCAN makes magnetic metals, the highest optical frequency at Γ, without any longitudinal shift, was typically 4% from the measured one and at worst 19% (12 crystals), but it gave a stable ferromagnet (hcp Co) a large imaginary mode in two programs."}, "notes": ["The force constants are from frozen waves at 3 distinct wavevectors, on a superlattice that is at least 13 Å across.", "The electrons are smeared by 0.15 eV, which weakens any anomaly that comes from the Fermi surface.", "The sums over the modes are given whether or not the crystal survives to each temperature, and leave out anharmonicity, thermal expansion, the electrons' part and the spins' part.", "The k-points can move a metal's low modes far: in our tests a denser mesh raised one by half in one metal, and made a large imaginary one real in another.", "The spectrum is that of this magnetic state, and weak moments that the real metal lacks could hide an instability.", "An instability that the Fermi surface causes between the calculated wavevectors could be missed, as could a weak one to a uniform strain.", "The Debye temperature is that of a Debye spectrum with the same mean frequency, and can lie far from the usual one, which rests on the sound waves.", "The dispersion's lines are in the reciprocal axes of the conventional cell, and run from Γ up to the wave that doubles the primitive cell. A point with * is interpolated, which is least sure for the lowest branches, and can make a real mode imaginary.", "The remaining notes are on the crystal's structure and ground state.", "Without a U, r²SCAN can turn an insulating sulfide or selenide with moments into a metal, as r²SCAN did GaV₄S₈ in our tests, though most such metals had no gap in HSE06 either.", "r²SCAN can give a metal moments that are too large, or that the real one lacks, and can choose the wrong order."], "caution": "The crystal's structure or ground state is in some doubt; see the notes after the results.", "structure": {"cell": {"a": 9.703}, "sites": [["Ga", "4a", 0, 0, 0], ["V", "16e", 0.3938, 0.3938, 0.3938], ["S", "16e", 0.1357, 0.1357, 0.1357], ["S", "16e", 0.6284, 0.6284, 0.6284]], "relaxed_in": "r²SCAN", "starting_structure": "a measured one from the Crystallography Open Database"}, "values": {"has_imaginary_modes": false, "highest_frequency_cm-1": 463, "optical_frequencies_at_gamma_cm-1": [136, 136, 136, 146, 146, 146, 196, 196, 203, 203, 203, 227, 227, 227, 227, 250, 250, 250, 259, 259, 307, 307, 307, 312, 312, 312, 318, 318, 362, 362, 362, 390, 413, 457, 457, 457], "frequencies_at_zone_boundary_cm-1": {"L": [82, 82, 92, 112, 112, 131, 149, 158, 158, 158, 179, 179, 207, 209, 209, 229, 243, 243, 248, 251, 251, 262, 262, 296, 297, 297, 310, 314, 314, 319, 319, 356, 362, 362, 389, 406, 447, 447, 463], "X": [93, 101, 101, 118, 118, 131, 144, 151, 162, 162, 173, 173, 191, 210, 230, 239, 242, 242, 251, 254, 255, 255, 276, 277, 296, 296, 312, 316, 316, 318, 318, 356, 361, 361, 395, 401, 448, 448, 454]}, "dispersion_cm-1": {"(ζ, 0, 0)": {"ζ = 0": [0, 0, 0, 136, 136, 136, 146, 146, 146, 196, 196, 203, 203, 203, 227, 227, 227, 227, 250, 250, 250, 259, 259, 307, 307, 307, 312, 312, 312, 318, 318, 362, 362, 362, 390, 413, 457, 457, 457], "ζ = 1/2*": [63, 63, 83, 130, 130, 140, 142, 151, 151, 159, 189, 189, 193, 205, 229, 233, 239, 239, 248, 248, 249, 256, 269, 297, 300, 300, 313, 316, 316, 316, 316, 358, 362, 362, 393, 406, 453, 453, 457], "ζ = 1": [93, 101, 101, 118, 118, 131, 144, 151, 162, 162, 173, 173, 191, 210, 230, 239, 242, 242, 251, 254, 255, 255, 276, 277, 296, 296, 312, 316, 316, 318, 318, 356, 361, 361, 395, 401, 448, 448, 454]}, "(ζ, ζ, 0)": {"ζ = 0": [0, 0, 0, 136, 136, 136, 146, 146, 146, 196, 196, 203, 203, 203, 227, 227, 227, 227, 250, 250, 250, 259, 259, 307, 307, 307, 312, 312, 312, 318, 318, 362, 362, 362, 390, 413, 457, 457, 457], "ζ = 1/2*": [78, 81, 95, 117, 130, 136, 139, 144, 150, 170, 178, 179, 203, 211, 214, 234, 243, 243, 247, 250, 253, 262, 264, 291, 297, 300, 310, 314, 316, 319, 319, 356, 362, 362, 391, 405, 447, 450, 460], "ζ = 1": [93, 101, 101, 118, 118, 131, 144, 151, 162, 162, 173, 173, 191, 210, 230, 239, 242, 242, 251, 254, 255, 255, 276, 277, 296, 296, 312, 316, 316, 318, 318, 356, 361, 361, 395, 401, 448, 448, 454]}, "(ζ, ζ, ζ)": {"ζ = 0": [0, 0, 0, 136, 136, 136, 146, 146, 146, 196, 196, 203, 203, 203, 227, 227, 227, 227, 250, 250, 250, 259, 259, 307, 307, 307, 312, 312, 312, 318, 318, 362, 362, 362, 390, 413, 457, 457, 457], "ζ = 1/4*": [50, 50, 81, 128, 128, 133, 148, 151, 151, 168, 186, 186, 206, 206, 222, 228, 237, 237, 248, 248, 251, 262, 262, 301, 301, 301, 311, 315, 315, 317, 317, 359, 362, 362, 391, 408, 452, 452, 460], "ζ = 1/2": [82, 82, 92, 112, 112, 131, 149, 158, 158, 158, 179, 179, 207, 209, 209, 229, 243, 243, 248, 251, 251, 262, 262, 296, 297, 297, 310, 314, 314, 319, 319, 356, 362, 362, 389, 406, 447, 447, 463]}}, "density_of_states": {"bin_width_cm-1": 25, "percent_of_modes": [0, 0, 1, 5, 5, 9, 6, 5, 7, 12, 9, 6, 14, 0, 8, 3, 3, 4, 4]}, "mean_frequency_cm-1": 254, "mean_frequency_by_element_cm-1": {"Ga": 188, "V": 235, "S": 272}, "debye_temperature_of_the_mean_frequency_K": 488, "widest_gap_cm-1": 34, "branch_groups": [{"branches": 31, "range_cm-1": [0, 321], "kinetic_energy_percent": {"S": 58, "V": 34}}, {"branches": 3, "range_cm-1": [355, 362], "kinetic_energy_percent": {"S": 84, "Ga": 13}}, {"branches": 1, "range_cm-1": [389, 395], "kinetic_energy_percent": {"S": 83, "V": 14}}, {"branches": 1, "range_cm-1": [401, 413], "kinetic_energy_percent": {"S": 85}}, {"branches": 3, "range_cm-1": [446, 463], "kinetic_energy_percent": {"S": 62, "V": 38}}], "zero_point_energy_meV_per_atom": 47.3, "vibrational_free_energy_meV_per_atom": {"50 K": 47, "100 K": 45, "200 K": 34, "298 K": 14, "600 K": -89, "1000 K": -284}, "vibrational_entropy_J_per_K_mol_atoms": {"50 K": 1.3, "100 K": 5.7, "200 K": 15.9, "298 K": 24.0, "600 K": 40.2, "1000 K": 52.6}, "isochoric_heat_capacity_J_per_K_mol_atoms": {"50 K": 3.2, "100 K": 10.3, "200 K": 18.7, "298 K": 21.7, "600 K": 24.1, "1000 K": 24.6}, "isochoric_specific_heat_at_298_K_J_per_g_K": 0.533, "mean_on_site_force_constant_N_per_m": {"Ga": 181, "V": 201, "S": 158}, "rms_displacement_along_one_axis_at_298_K_Å": {"Ga": 0.076, "V": 0.079, "S": 0.08}, "rms_displacement_along_one_axis_at_0_K_Å": {"Ga": 0.04, "V": 0.043, "S": 0.048}}, "measured": ["The measured highest infrared-active phonon that isn't an LO mode is 443 cm⁻¹, the highest of the infrared-active modes, at 100 K, by infrared reflectivity, on a single crystal (Reschke et al., arXiv:1704.08602, 2017).", "A measured frequency includes anharmonicity, which a harmonic one leaves out, and a mode that the measurement doesn't see can lie higher.", "Measured: highest zone-centre phonon 443.1 cm⁻¹ (cubic lacunar spinel, single crystal, 100 K, infrared reflectivity)."], "ground_state": {"method": "r²SCAN", "program": "dft", "energy_above_hull_meV_per_atom": 0, "magnetic_order": "ferromagnetic"}, "notes_on_the_results": {"notes": ["The zone's boundary is listed only where a wave doubles the cell. The softest mode there has 47% of its kinetic energy on S and 46% on V, and moves the atoms mostly across the wavevector.", "The forces are those of its calculated ferromagnetic order at 0 K.", "The remaining notes are on the crystal's structure and ground state.", "The V ions lie on a symmetry axis and, by a rough count from the net moment, may have their d level partly filled, and no run started from a Jahn–Teller distortion that alternates from ion to ion. So r²SCAN could have missed a gap that needs such a distortion, or an order of the orbitals or charges."]}, "run_times": {"this_property": ["r²SCAN single point (13 atoms, 6×6×6 k-mesh, spin-polarised): 25 s on 4 vCPUs (AMD EPYC).", "r²SCAN single point, 23 runs (spin-polarised): from 23 s (13 atoms, 6×6×6 k-mesh) to 2.4 min (26 atoms, 108 k-points) on 16 vCPUs, summing to 32 min.", "phonopy, phonon spectrum and thermal properties from given force constants (13 atoms): 2 s on 4 vCPUs (AMD EPYC).", "phonopy, phonon density of states from given force constants (13 atoms): 1 s on 4 vCPUs (AMD EPYC).", "phonopy, phonon dispersion from given force constants (13 atoms): 1 s on 4 vCPUs (AMD EPYC).", "Together these used 8.5 vCPU-hours."]}}